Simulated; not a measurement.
{"formula": "Rb2NiRh3F12", "space_group": "R-3m", "property": "band gap", "method": {"name": "HSE06, without phonons or spin–orbit coupling", "program": "dft", "known_error": "In our tests HSE06 and r²SCAN disagreed on which magnets are half-metals, as on Co₂MnSi and Co₂FeSi, and we have no test of one spin's gap against measurement."}, "notes": ["HSE06 exaggerates a metal's splitting of the spins, and can make a half-metal of one that really has no such gap, or no moments.", "The calculation keeps the crystal's symmetry, so it could miss a gap that needs orbitals or charges to order, or atoms to pair.", "Spin–orbit coupling, which is left out, can open a gap in a partly filled 4d or 5d shell.", "An atomic sphere holds only a third to three quarters of a 4d or 5d ion's spin.", "The remaining notes are on the crystal's structure and ground state.", "r²SCAN+U can choose the wrong magnetic order, or give one to a crystal that really has none."], "caution": "The crystal's structure or ground state is in some doubt; see the notes after the results.", "values": {"band_gap_eV": 0.0, "gap_of_one_spin_eV": 3.75, "sizes_of_the_largest_moments_within_atomic_spheres_μB": {"Ni": 1.75, "Rh": 0.25}}, "structure": {"cell": {"a": 7.391, "c": 17.79}, "sites": [["Rb", "6c", 0, 0, 0.3649], ["Ni", "3a", 0, 0, 0], ["Rh", "9d", 0.5, 0, 0.5], ["F", "18h", 0.1328, 0.8672, 0.9422], ["F", "18h", 0.135, 0.865, 0.1963]], "relaxed_in": "r²SCAN+U (U = 2.4 eV on Ni)", "starting_structure": "a calculated one from the Alexandria database"}, "ground_state": {"method": "r²SCAN+U", "program": "dft", "energy_above_hull_meV_per_atom": 33, "band_gap_eV": 0.0, "magnetic_order": "ferromagnetic", "kind_of_order_is_decided_in_this_method": false}, "notes_on_the_results": {"notes": ["It is a half-metal in HSE06: the majority spin has a gap of 3.75 eV, with the Fermi level about 2.4 eV above the gap's lower edge.", "In r²SCAN+U it is a half-metal too.", "The remaining notes are on the crystal's structure and ground state.", "The magnetic order is undecided, since the lowest states are too close to rank with confidence.", "The ground state's Fermi level lies about 0.1 eV above a gap of about 1.1 eV, with 1 electron between them for every 18 atoms.", "The crystal comes out as a metal with its U, which suits insulators: a U favours moments, and an order of charges or orbitals that would open a gap can be missed."]}, "run_times": {"this_property": ["HSE06 single point with band energies (18 atoms, 4×4×4 k-mesh, bands at 4 k-points, spin-polarised): 2.1 min on 16 vCPUs (Intel Xeon).", "HSE06 single point with band energies (18 atoms, 4×4×4 k-mesh, bands at 4 k-points, spin-polarised): 1.8 min on 32 vCPUs (Intel Xeon).", "PBEsol+U single point, 2 runs (18 atoms, 2×2×2 k-mesh, spin-polarised): 10 s each on 4 vCPUs (Intel Xeon).", "PBEsol+U search for the lowest filling of the orbitals (18 atoms, 2×2×2 k-mesh, spin-polarised, light settings): 61 s on 4 vCPUs (Intel Xeon).", "Together these used 98 vCPU-minutes."]}}